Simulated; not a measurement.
{"formula": "Fe3AsN", "space_group": "I4/mcm", "property": "Bader charges", "method": {"name": "r²SCAN, with Bader's analysis of the density", "program": "our DFT code", "known_error": "In our tests on over 100 crystals, our DFT code's and VASP's mean charges of an element differed by 0.01 e in the median, and by about 0.3 e at most, in perchlorates, where our DFT code's match a calculation with all the electrons."}, "notes": ["Sites are numbered by element in the order of the structure's list, and are given only where an element's atoms differ by 0.05 e or more.", "A Bader charge is not an oxidation state: in a salt it's usually smaller, and in an alloy it also counts how the atoms share the space.", "Our own script averages the atoms' charges, and gives any maximum of the density on a bond between two like atoms of a non-metal or metalloid to those atoms.", "Electrons between the atoms, as in an electride, count as an atom's unless the density has a maximum there.", "The remaining notes are on the crystal's structure and ground state.", "r²SCAN can give a metal moments that are too large, or that the real one lacks, and can choose the wrong order."], "caution": "The crystal's structure or ground state is in some doubt; see the notes after the results.", "values": {"mean_charges_e": {"Fe": 0.8, "As": -0.83, "N": -1.58}, "charges_of_unlike_sites_e": {"Fe1": 0.84, "Fe2": 0.79}, "mean_basin_volumes_Å3": {"Fe": 10.3, "As": 18.7, "N": 9.9}}, "structure": {"cell": {"a": 5.417, "c": 8.115}, "sites": [["Fe", "4a", 0, 0, 0.25], ["Fe", "8h", 0.1771, 0.6771, 0], ["As", "4b", 0, 0.5, 0.25], ["N", "4c", 0, 0, 0]], "relaxed_in": "r²SCAN", "starting_structure": "a calculated one from the Alexandria database"}, "ground_state": {"method": "r²SCAN", "program": "our DFT code", "energy_above_hull_meV_per_atom": 107, "magnetic_order": "antiferromagnetic"}, "notes_on_the_results": {"notes": ["The remaining notes are on the crystal's structure and ground state.", "In its magnetic order, a distortion shifts atoms by up to 0.03 Å, which is averaged out in the structure that is given."]}, "run_times": {"this_property": ["Our DFT code, r²SCAN single point with Bader charges (20 atoms, 392 k-points, spin-polarised): 48 s on 16 vCPUs (AMD EPYC)."]}}